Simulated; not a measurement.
{"material": "amorphous SiO₂/largely crystalline HfO₂ with an oxide layer of 75% Sm and 25% Ga", "family": "dipole layers between amorphous silica and largely crystalline hafnia", "design": {"dopant": "Sm", "codopant": "Ga", "share": 25}, "added_cations_1e14_per_cm2": {"Ga": 1.81, "Sm": 5.44}, "method": "Learned potentials made this structure. NEP89 quenched the two films, and PET-MAD relaxed them, and then, with every mass set to 25 u, melted the middle of the stack at 5000 K, held it at 3200 K for 4.5 ps, cooled it to 1400 K in 9 ps and then to 100 K, and relaxed it. r²SCAN in our DFT code at 500 eV (PAW, Γ point, dipole correction) then relaxed it for up to 12 steps, towards 0.12 eV/Å. Atoms tagged 0 stayed where the potentials put them, and those tagged 2 moved as one body. The undoped stacks' and crystalline oxides' values were calculated beforehand in our DFT code, with the same PAW files. A threshold shift is the vacuum step of a blank, which is the same stack with a layer of HfO₂, less this stack's. The learned potential is poor for open 4f shells, so it melted Y in place of Sm, and only the DFT relaxation tells the two apart. There Sm is trivalent, with its 4f electrons held in the core, so their levels are left out of the gap.", "check_against_measurements": "This method missed its check: for six elements, differences between mean shifts were 0.32 V off, where 0.25 was allowed and predicting no change gives 0.44. That supports a large change's direction, and not its size. The other quantities are unchecked. No measured shift was compared for Ga. No measured shift was compared for Sm.", "limits": "There is no silicon channel, gate metal or fixed charge, and the layer was put at the interface by hand. The potentials have no explicit long-range electrostatics. PET-MAD's energies favour large dipoles more than r²SCAN's do, so it probably exaggerates differences between layers. The slab's free faces can set its gap. The melt's height is fixed by an assumed volume for each oxide, which the added thickness mostly repeats.", "note": "This is one small glass. Its step scatters from glass to glass by 0.6 to 1.2 V, depending on the layer, so only the mean of many is a prediction. A state's shares are as our DFT code divides it among the atoms, and another division would give other shares.", "caution": "Some of these results are doubtful; see the notes after them.", "zero_of_the_shifts": "The blank only adds HfO₂ to HfO₂, which should shift nothing, yet its vacuum step lies 0.26 ± 0.05 V from that of the stack with no layer, for an unknown cause. So the zero of these shifts is unsure by about that much, and those from the blank were mostly more negative than the measured ones.", "threshold_shift_of_all_cells_V": {"mean": -0.354, "standard_error": 0.072, "cells": 126, "mean_from_the_stack_with_no_layer": -0.102}, "r2SCAN": {"vacuum_step_hafnia_less_silica_eV": -0.428, "slab_gap_eV": 4.287, "highest_filled_state_shares": {"O": 0.95, "Si": 0.0, "Hf": 0.05, "Sm": 0.0, "Ga": 0.0}, "lowest_empty_state_shares": {"O": 0.4, "Si": 0.01, "Hf": 0.28, "Sm": 0.3, "Ga": 0.01}, "threshold_shift_V": -0.346, "largest_force_left_eV_per_angstrom": 0.092, "dopants": {"Ga": {"effective_coordination_number": 3.86, "oxygen_bond_angstrom": 1.817, "share_of_its_oxygens_on_Si": 0.86, "share_of_its_oxygens_on_Hf": 0.0}, "Sm": {"effective_coordination_number": 5.53, "oxygen_bond_angstrom": 2.344, "share_of_its_oxygens_on_Si": 0.44, "share_of_its_oxygens_on_Hf": 0.59}}, "Si_O_Si_bridges": 40, "oxygens_on_one_Si": 16, "O_O_bonds": 0}, "structure_from_the_learned_potentials": {"cell_angstrom": [10.5, 10.5, 29.0], "elements": "O O O O O O Si O O O O Si O Si O O O O O O Si Si O O O Si O O Si Si O O Si O O O Si Si O O O Si O Si O Si O O O O O Si Si Si O O Si Si O Si O Si O Si O O O Si O O O Si O O O Hf O O O Hf Hf Hf O O O Hf Hf O O O O O O O O O O O Hf O O Hf O Hf O Hf O O Hf Hf O O Hf O O Hf Hf Hf O O O O O Hf Hf Hf O O O O O O Hf O O O Hf Hf O O Hf Hf O O Sm O Sm Sm O O O Ga O Sm O O O Ga Sm Sm O O O O", "tags": "10001101011011010100010001101011110100110100101110011000110110110010001012112222121121221212222111111221211221212112211222212111121221121112221211111111111111111111", "positions_angstrom": [[1.896, 6.472, 15.414], [0.661, 9.747, 8.108], [6.392, 0.08, 5.843], [7.056, 6.276, 7.733], [8.999, 3.906, 11.633], [6.903, 4.227, 9.786], [3.548, 4.322, 8.355], [0.057, 2.581, 14.834], [1.014, 5.761, 5.485], [1.433, 10.016, 10.648], [6.699, 9.055, 13.291], [2.032, 4.522, 5.784], [2.596, 8.084, 9.214], [6.345, 8.821, 9.729], [0.21, 8.219, 5.99], [8.585, 2.265, 9.492], [8.786, 9.761, 6.833], [3.584, 5.564, 9.409], [6.623, 9.384, 8.257], [3.448, 2.837, 9.002], [7.683, 5.137, 8.664], [5.614, 9.904, 12.473], [4.848, 4.446, 7.386], [6.923, 8.059, 5.908], [3.56, 4.6, 5.132], [10.33, 6.143, 9.486], [5.217, 7.658, 9.608], [0.083, 6.417, 7.896], [1.899, 9.591, 9.189], [8.781, 2.547, 7.857], [9.45, 9.052, 12.108], [3.565, 7.091, 11.527], [0.882, 1.902, 13.618], [4.019, 9.474, 12.76], [0.452, 0.403, 5.73], [0.155, 5.362, 13.078], [10.4, 6.648, 6.286], [6.131, 1.59, 6.41], [0.586, 4.953, 10.374], [8.218, 6.707, 12.149], [1.228, 3.154, 5.335], [3.437, 7.94, 12.884], [7.602, 1.926, 6.97], [0.953, 1.858, 6.296], [10.346, 7.469, 10.438], [5.069, 4.354, 5.779], [8.761, 5.842, 9.607], [7.801, 8.338, 10.172], [6.924, 2.465, 11.748], [2.431, 1.623, 6.906], [10.278, 2.245, 7.35], [0.094, 4.288, 11.82], [7.863, 3.193, 10.659], [3.51, 1.493, 8.098], [5.62, 2.829, 5.459], [5.017, 1.381, 7.564], [8.895, 7.801, 11.206], [6.684, 2.008, 13.309], [8.871, 6.285, 5.8], [3.725, 7.107, 9.897], [0.848, 2.918, 12.294], [7.275, 6.494, 6.141], [6.216, 3.127, 14.37], [2.507, 7.456, 16.547], [2.263, 4.556, 7.396], [8.531, 4.134, 7.725], [5.825, 9.891, 10.859], [10.399, 9.663, 6.662], [6.222, 5.468, 5.386], [3.064, 0.186, 8.907], [1.778, 8.169, 13.082], [7.186, 9.444, 6.722], [7.491, 1.745, 20.228], [3.965, 10.282, 23.856], [4.065, 4.478, 16.365], [9.36, 7.998, 19.725], [9.201, 2.635, 21.854], [7.461, 7.842, 23.81], [7.467, 10.285, 23.858], [5.712, 3.883, 23.438], [5.538, 3.108, 16.366], [7.464, 1.224, 22.333], [0.246, 4.342, 16.815], [0.462, 3.847, 19.954], [3.962, 2.589, 23.805], [2.038, 2.474, 19.656], [3.967, 6.469, 22.332], [9.214, 0.105, 22.044], [6.634, 8.04, 17.608], [3.961, 5.032, 23.864], [3.844, 8.933, 19.369], [2.207, 2.629, 21.853], [0.467, 5.029, 23.868], [9.209, 7.883, 21.852], [5.716, 0.106, 22.041], [8.728, 9.612, 18.755], [8.746, 4.583, 18.919], [5.692, 9.69, 15.838], [4.128, 5.209, 18.278], [6.065, 10.105, 19.148], [2.413, 4.206, 18.563], [5.716, 9.134, 23.43], [5.71, 2.632, 21.85], [5.561, 7.726, 15.694], [7.462, 5.034, 23.868], [9.217, 2.804, 19.759], [7.521, 7.222, 20.171], [0.457, 2.587, 23.808], [9.211, 3.884, 23.442], [5.709, 1.624, 19.376], [5.716, 5.353, 22.048], [3.84, 1.52, 20.16], [7.464, 6.472, 22.338], [5.178, 3.425, 18.483], [6.615, 1.532, 17.369], [2.218, 9.131, 23.431], [0.468, 6.466, 22.336], [7.204, 10.034, 17.451], [1.756, 1.656, 17.822], [2.223, 7.878, 21.846], [7.456, 2.591, 23.811], [3.971, 7.84, 23.804], [9.215, 5.357, 22.056], [2.26, 7.945, 19.776], [3.964, 1.22, 22.33], [0.338, 5.272, 18.509], [0.463, 6.644, 20.232], [7.138, 6.557, 15.556], [0.388, 1.335, 20.166], [0.472, 7.837, 23.802], [5.959, 5.944, 18.622], [2.216, 5.351, 22.046], [9.215, 9.136, 23.436], [4.09, 1.79, 16.232], [1.869, 6.888, 17.982], [0.465, 10.278, 23.861], [7.678, 5.838, 17.655], [5.623, 7.946, 19.54], [7.476, 4.152, 16.519], [2.212, 0.103, 22.042], [0.463, 1.219, 22.335], [2.213, 3.883, 23.438], [4.09, 7.063, 16.938], [5.717, 7.882, 21.846], [3.676, 0.124, 15.094], [5.474, 0.892, 13.156], [8.448, 5.821, 13.964], [8.677, 9.714, 14.113], [3.927, 6.487, 20.078], [4.24, 7.392, 14.154], [8.004, 1.331, 13.946], [0.768, 6.874, 14.086], [2.357, 1.745, 14.263], [2.062, 3.18, 16.246], [9.385, 1.906, 18.019], [9.647, 7.55, 14.514], [8.854, 10.453, 16.208], [0.717, 9.533, 12.154], [0.131, 0.146, 18.062], [8.76, 2.366, 16.049], [0.305, 0.383, 13.334], [2.43, 9.037, 16.206], [0.69, 9.119, 19.481], [9.43, 6.853, 18.017]]}, "structure_after_r2SCAN": {"cell_angstrom": [10.5, 10.5, 29.0], "elements": "O O O O O O Si O O O O Si O Si O O O O O O Si Si O O O Si O O Si Si O O Si O O O Si Si O O O Si O Si O Si O O O O O Si Si Si O O Si Si O Si O Si O Si O O O Si O O O Si O O O Hf O O O Hf Hf Hf O O O Hf Hf O O O O O O O O O O O Hf O O Hf O Hf O Hf O O Hf Hf O O Hf O O Hf Hf Hf O O O O O Hf Hf Hf O O O O O O Hf O O O Hf Hf O O Hf Hf O O Sm O Sm Sm O O O Ga O Sm O O O Ga Sm Sm O O O O", "tags": "10001101011011010100010001101011110100110100101110011000110110110010001012112222121121221212222111111221211221212112211222212111121221121112221211111111111111111111", "positions_angstrom": [[1.892, 6.435, 15.181], [0.661, 9.747, 8.108], [6.392, 0.08, 5.843], [7.056, 6.276, 7.733], [8.905, 3.917, 11.544], [6.852, 4.218, 9.718], [3.548, 4.322, 8.355], [-0.191, 2.748, 14.438], [1.014, 5.761, 5.485], [1.367, 10.033, 10.604], [6.218, 8.916, 13.284], [2.032, 4.522, 5.784], [2.551, 8.088, 9.146], [6.312, 8.771, 9.698], [0.21, 8.219, 5.99], [8.56, 2.238, 9.463], [8.786, 9.761, 6.833], [3.562, 5.563, 9.379], [6.623, 9.384, 8.257], [3.448, 2.837, 9.002], [7.683, 5.137, 8.664], [5.362, 9.896, 12.34], [4.848, 4.446, 7.386], [6.923, 8.059, 5.908], [3.56, 4.6, 5.132], [10.292, 6.169, 9.469], [5.159, 7.654, 9.514], [0.083, 6.417, 7.896], [1.887, 9.603, 9.179], [8.781, 2.547, 7.857], [9.302, 9.117, 12.046], [3.496, 7.072, 11.428], [0.765, 2.005, 13.352], [3.748, 9.554, 12.463], [0.452, 0.403, 5.73], [0.238, 5.263, 12.912], [10.4, 6.648, 6.286], [6.131, 1.59, 6.41], [0.549, 4.932, 10.234], [8.272, 6.722, 12.322], [1.228, 3.154, 5.335], [3.244, 8.013, 12.693], [7.602, 1.926, 6.97], [0.953, 1.858, 6.296], [10.291, 7.464, 10.46], [5.069, 4.354, 5.779], [8.728, 5.853, 9.621], [7.702, 8.193, 10.201], [6.796, 2.42, 11.578], [2.431, 1.623, 6.906], [10.278, 2.245, 7.35], [0.019, 4.252, 11.644], [7.796, 3.175, 10.587], [3.51, 1.493, 8.098], [5.62, 2.829, 5.459], [5.017, 1.381, 7.564], [8.832, 7.748, 11.25], [6.608, 1.862, 13.092], [8.871, 6.285, 5.8], [3.676, 7.11, 9.82], [0.705, 2.813, 11.92], [7.275, 6.494, 6.141], [6.359, 2.99, 14.234], [2.34, 7.619, 16.211], [2.263, 4.556, 7.396], [8.531, 4.134, 7.725], [5.798, 9.878, 10.786], [10.399, 9.663, 6.662], [6.222, 5.468, 5.386], [3.064, 0.186, 8.907], [1.607, 8.164, 12.847], [7.186, 9.444, 6.722], [7.234, 2.022, 19.854], [3.679, 10.576, 23.469], [3.98, 4.817, 16.005], [9.09, 8.306, 19.393], [8.915, 2.93, 21.467], [7.175, 8.136, 23.423], [7.181, 10.579, 23.471], [5.426, 4.177, 23.051], [5.356, 3.387, 16.112], [7.178, 1.519, 21.946], [-0.198, 4.846, 16.268], [0.195, 4.121, 19.501], [3.676, 2.883, 23.418], [1.755, 2.753, 19.226], [3.681, 6.764, 21.945], [8.928, 0.4, 21.657], [6.394, 8.299, 17.345], [3.676, 5.327, 23.477], [3.541, 9.191, 18.933], [1.921, 2.923, 21.466], [0.181, 5.323, 23.481], [8.923, 8.177, 21.466], [5.43, 0.4, 21.654], [8.434, 9.957, 18.552], [8.477, 4.877, 18.567], [5.436, 9.97, 15.634], [3.86, 5.52, 17.917], [5.747, 10.374, 18.901], [2.115, 4.491, 18.083], [5.431, 9.428, 23.043], [5.424, 2.927, 21.463], [5.42, 8.031, 15.346], [7.176, 5.328, 23.481], [8.959, 3.061, 19.356], [7.263, 7.433, 19.773], [0.171, 2.881, 23.422], [8.925, 4.178, 23.056], [5.42, 1.931, 19.088], [5.43, 5.648, 21.661], [3.534, 1.8, 19.787], [7.178, 6.767, 21.951], [4.899, 3.706, 18.171], [6.391, 1.81, 17.121], [1.932, 9.425, 23.044], [0.182, 6.761, 21.948], [6.908, 10.298, 17.266], [1.516, 1.967, 17.385], [1.937, 8.172, 21.459], [7.171, 2.885, 23.424], [3.685, 8.134, 23.417], [8.929, 5.651, 21.669], [1.976, 8.205, 19.404], [3.678, 1.514, 21.944], [0.042, 5.58, 18.094], [0.185, 6.897, 19.841], [7.184, 7.126, 15.267], [0.129, 1.626, 19.769], [0.186, 8.132, 23.415], [5.662, 6.199, 18.332], [1.93, 5.645, 21.658], [8.929, 9.43, 23.049], [3.904, 2.115, 15.935], [1.649, 7.101, 17.633], [0.179, 10.572, 23.474], [7.415, 6.197, 17.438], [5.306, 8.214, 19.218], [7.227, 4.593, 16.115], [1.926, 0.397, 21.655], [0.177, 1.513, 21.948], [1.927, 4.177, 23.051], [3.923, 7.366, 16.654], [5.431, 8.176, 21.459], [3.368, 0.379, 14.841], [5.272, 0.903, 12.973], [8.559, 5.636, 14.24], [8.361, 9.27, 14.142], [3.633, 6.771, 19.735], [3.985, 7.524, 14.001], [7.874, 1.022, 13.582], [0.77, 6.805, 13.834], [2.245, 2.176, 13.971], [1.831, 3.647, 15.807], [9.158, 2.209, 17.606], [9.766, 7.495, 14.503], [8.586, 10.557, 15.998], [0.556, 9.597, 12.078], [-0.085, 0.355, 17.592], [8.407, 2.392, 15.569], [0.462, 0.403, 13.324], [2.084, 9.165, 15.844], [0.419, 9.373, 19.139], [9.18, 7.204, 17.671]]}, "notes_on_the_results": {"known_limit": "Where our DFT code holds a lanthanide's 4f shell in the core, it uses pslibrary's PAW files with an added f projector. That projector was set by agreement with VASP, so a repeat in VASP isn't wholly independent. "}, "run_times": ["melt and quench of 2 cells with the learned potential PET-MAD, 64 runs (164 atoms): 3,313 to 5,301 s each on 4 vCPUs (AMD EPYC, Intel Xeon).", "r²SCAN relaxation in our DFT code, 128 runs (164 atoms): 157 to 1,051 s each on 16 vCPUs (AMD EPYC, Intel Xeon).", "HSE06 single point in our DFT code, 4 runs (164 atoms): 526 to 1,251 s each on 16 vCPUs (AMD EPYC, Intel Xeon)."]}